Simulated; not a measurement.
{"formula": "Na2UO2Se2", "space_group": "C2/m", "property": "effective masses", "method": {"name": "r²SCAN without spin–orbit coupling or phonons, as the bare bands' conductivity masses, averaged over each edge's carriers at 300 K", "program": "The DFT code and BoltzTraP2 26.3.1"}, "notes": ["A carrier's mass is the harmonic mean over directions.", "The distance to the next band is the least at one k-point, among the states within 0.1 eV of the edge.", "Values are capped at 50 mₑ. A heavier mass is only rough, and the interpolation's noise can make it far too light.", "In reality an actinide's 5f bands are much changed by spin–orbit coupling and by correlation, which are left out, so the figures for any edge that is made of them are only a rough guide.", "Coordinates of k are in the reciprocal axes of the conventional cell.", "The remaining notes are on the crystal's structure and ground state.", "The gap in r²SCAN is typically 20 to 30% too narrow, by our tests.", "With spin–orbit coupling a gap in r²SCAN is usually too narrow, so it needn't be nearer the real one than the gap without."], "caution": "Some of these results are doubtful; see the notes after them.", "values": {"electron_mass_mₑ": 11, "electron_masses_by_direction_mₑ": {"along b": 3.9, "at 13° from the normal to the ab plane": "over 50", "at 13° from a": "over 50"}, "electron_density_of_states_mass_mₑ": 26, "effective_density_of_conduction_states_at_300_K_per_cm3": 3.3e+21, "conduction_bottom_at": "zone-boundary point k = (0, 0, 0.5)", "distance_to_the_next_conduction_band_eV": 0.01, "hole_mass_mₑ": 2.2, "hole_masses_by_direction_mₑ": {"at 12° from c": 1.4, "along b": 2.3, "at 12° from the normal to the bc plane": 5.6}, "hole_density_of_states_mass_mₑ": 5.5, "effective_density_of_valence_states_at_300_K_per_cm3": 3.2e+20, "valence_top_at": "near k = (0, 0.37, 0)", "distance_to_the_next_valence_band_eV": 0.42}, "structure": {"cell": {"a": 11.919, "b": 4.132, "c": 7.035, "beta": 122.43}, "sites": [["Na", "4i", 0.1955, 0, 0.7366], ["U", "2a", 0, 0, 0], ["O", "4i", 0.1715, 0, 0.0645], ["Se", "4i", 0.4368, 0, 0.6856]], "relaxed_in": "r²SCAN", "starting_structure": "a calculated one from the Alexandria database"}, "ground_state": {"method": "r²SCAN", "program": "dft", "energy_above_hull_meV_per_atom": 32, "magnetic_order": "none"}, "notes_on_the_results": {"notes": ["Electrons, whose edge lies at the zone-boundary point k = (0, 0, 0.5): 3.90 mₑ along b, 71 at 13° from the normal to the ab plane and 210 at 13° from a, with a harmonic mean of 10.9. Their density-of-states mass, with all bands and valleys, is 25.8 mₑ. At the edge's own wavevector, the next band lies 0.07 eV higher. Among the states within 0.1 eV of the edge, that vertical distance falls to about 0.01 eV.", "HSE06 puts the conduction bottom at zone-boundary point k = (0.5, 0.5, −0.5), so the electrons' masses may differ from these.", "A check of the slopes at some points suggests that the interpolation makes the electrons about 12% too heavy."], "on_the_method": {"known_error": "We have no test on bands as narrow as its electrons', whose masses depend strongly on the functional, and whose real carriers often hop as small polarons."}}, "run_times": {"this_property": ["r²SCAN single point with band energies, 2 runs (7 atoms, 72 k-points): 8 s (bands at 1 k-point) and 15 s (bands at 106 k-points) on 4 vCPUs (Intel Xeon).", "r²SCAN single point with band energies, 4 runs (7 atoms, 72 k-points): from 5 s (bands at 283 k-points) to 21 s (bands at 320 k-points) on 16 vCPUs, summing to 42 s.", "BoltzTraP2, band interpolation and Boltzmann transport (7 atoms, 6 bands, 626 irreducible k-points): 10 s on 4 vCPUs (Intel Xeon).", "Together these used 13 vCPU-minutes."]}}